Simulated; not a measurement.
{"formula": "Gd3CoAlS7", "space_group": "P6_3", "property": "band gap and magnetic moments under pressure", "method": {"name": "r²SCAN, from cells of slightly less and more volume with the shape and atoms relaxed, at 0 K", "program": "dft", "known_error": "In our tests of r²SCAN on nine mostly stiff crystals without moments, the gap's dE/d ln V was on average 1.0 eV from the measured one and its dE/dP 7 meV per GPa, though a soft crystal's error per GPa can be many times that, and those tests say nothing of a magnet's slopes."}, "notes": ["The remaining notes are on the crystal's structure and ground state.", "r²SCAN can choose the wrong magnetic order, or give one to a crystal that really has none."], "caution": "The crystal's structure or ground state is in some doubt; see the notes after the results.", "values": {"gap_slope_with_pressure_meV_per_GPa": -49.7, "gap_slope_with_log_volume_eV": 3.24, "least_direct_gap_slope_with_log_volume_eV": 1.97, "log_moment_slope_with_log_volume": 0.01, "hydrostatic_bulk_modulus_GPa": 65.1}, "structure": {"cell": {"a": 9.683, "c": 6.156}, "sites": [["Gd", "6c", 0.154, 0.377, 0], ["Co", "2a", 0, 0, 0.3243], ["Al", "2b", "1/3", "2/3", 0.4249], ["S", "2b", "1/3", "2/3", 0.7867], ["S", "6c", 0.0919, 0.5698, 0.2732], ["S", "6c", 0.0998, 0.2334, 0.5886]], "relaxed_in": "r²SCAN", "starting_structure": "a calculated one from the Open Quantum Materials Database"}, "ground_state": {"method": "r²SCAN", "program": "dft", "energy_above_hull_meV_per_atom": 21, "band_gap_eV": 0.65, "magnetic_order": "ferrimagnetic", "kind_of_order_is_decided_in_this_method": false}, "notes_on_the_results": {"notes": ["With 2% less and more volume (steps of 0.02 in ln V), and the shape and atoms relaxed, in the same magnetic order, the pressure changes by +1.36 and −1.24 GPa, which is a bulk modulus of 65.1 GPa. Each 1% of volume changes a by 0.35% and c by 0.30%.", "The r²SCAN gap changes by −66 meV when squeezed and by +64 meV when stretched, so dE/d ln V is 3.24 eV and dE/dP is −49.7 meV per GPa.", "The least direct gap changes by −40 meV when squeezed and by +39 meV when stretched, so its dE/d ln V is 1.97 eV and its dE/dP is −30.3 meV per GPa.", "The integral of the spin density's size, which is 2.03 μB per atom, changes by −0.03% when squeezed and by +0.02% when stretched, so d ln m/d ln V is 0.01. The net moment doesn't change.", "The remaining notes are on the crystal's structure and ground state.", "The magnetic order is undecided, since the lowest states are too close to rank with confidence.", "In its magnetic order, a distortion shifts atoms by up to 0.02 Å, which is averaged out in the structure that is given.", "Without a U, the gap in r²SCAN of a compound with moments on an open d shell can be several times too narrow."]}, "run_times": {"this_property": ["r²SCAN relaxation in a fixed cell, 7 runs (24 atoms, 80 k-points, spin-polarised): from 1.8 min (3 steps) to 4.0 min (5 steps) on 16 vCPUs (AMD EPYC), summing to 19 min.", "r²SCAN single point with band energies, 3 runs (24 atoms, 80 k-points, bands at 74 k-points, spin-polarised): 91 s to 1.8 min each on 16 vCPUs (AMD EPYC), summing to 5.0 min.", "Together these used 6.5 vCPU-hours."]}}